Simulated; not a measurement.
{"formula": "YbP2N4", "space_group": "Cc", "property": "refractive index and optical absorption", "method": {"name": "r²SCAN by independent particles, moved to HSE06's gap, without excitons, local fields, phonons or spin–orbit coupling", "program": "dft", "known_error": "We have no test on compounds of ytterbium, and in our tests on 54 other crystals with direct gaps over 1.2 eV, it missed the refractive index measured below the gap by 3% on average."}, "notes": ["The onsets share the error of HSE06's gap. In our tests on two compounds of divalent ytterbium, HSE06's gap without spin–orbit coupling was 0.3 and 0.85 eV narrower than the measured one.", "HSE06 puts ytterbium's filled 4f levels too high, so a gap that starts from them is too narrow, and far too narrow with the coupling.", "Coordinates of k are in the reciprocal axes of the conventional cell.", "The remaining notes are on the crystal's structure and ground state.", "r²SCAN binds trivalent Yb too weakly, by about 0.6 eV for each Yb atom beyond its usual error, and divalent YbCl₂ by 0.4, in our tests against measurement.", "r²SCAN puts ytterbium's filled 4f states too high, so the real gap may be much wider than r²SCAN's.", "With spin–orbit coupling a gap in r²SCAN is usually too narrow, so it needn't be nearer the real one than the gap without."], "caution": "Some of these results are doubtful; see the notes after them.", "structure": {"cell": {"a": 6.844, "b": 11.388, "c": 5.325, "beta": 128.93}, "sites": [["Yb", "4a", 0, 0.1287, 0], ["P", "4a", 0.0138, 0.4779, 0.121], ["P", "4a", 0.3074, 0.186, 0.7774], ["N", "4a", 0.0237, 0.2346, 0.581], ["N", "4a", 0.1883, 0.4924, 0.0103], ["N", "4a", 0.2694, 0.0609, 0.896], ["N", "4a", 0.4004, 0.1587, 0.5579]], "relaxed_in": "r²SCAN", "starting_structure": "a guess, made by putting other elements into another crystal's structure, and relaxing or resizing it with learned potentials"}, "values": {"refractive_index_at_long_wavelengths": 2.17, "electronic_permittivity": 4.69, "refractive_index_at_589_nm": 2.26, "refractive_index_at_589_nm_by_polarisation": {"along b": 2.21, "at 23° from c": 2.25, "at 16° from a": 2.32}, "birefringence_at_long_wavelengths": 0.098, "birefringence_at_589_nm": 0.11, "abbe_number": 12, "onset_of_direct_absorption_at_1_per_μm_eV": 3.03, "onset_above_band_gap_eV": 0.1, "onset_of_direct_absorption_at_10_per_μm_eV": 3.2, "direct_absorption_at_589_nm_per_μm": 0, "efficiency_of_an_ideal_solar_cell_0.5_μm_thick_by_direct_absorption_percent": 4.3}, "ground_state": {"method": "r²SCAN", "program": "dft", "energy_above_hull_meV_per_atom": 0, "magnetic_order": "none"}, "notes_on_the_results": {"notes": ["The shift to HSE06's gap, of 2.03 eV, is probably set by d or f levels. It would then be false for the other transitions, and this spectrum far from the real one.", "Every transition is moved up by 2.03 eV, which makes the least direct gap 2.96 eV, as in HSE06. The band gap in HSE06 is 2.93 eV, and without phonons nothing is absorbed between the two.", "The transition across r²SCAN's least direct gap, at a point near k = (0, 0.11, 0), is weak: its Kane energy 2|p|²/m is 0.03 eV, as a mean over polarisations. That is summed over the 4 transitions within about 0.03 eV of the lowest. No transition at that point up to 3.0 eV higher has a mean Kane energy of 1 eV.", "Some polarisation reaches 1 per μm at 2.99 eV, and at 3.09 eV all of them do, a spread of 0.11 eV. The first polarisation lies along b and the last at 21° from c, 90° apart.", "Up to 10 eV, the mean ε₂, smoothed by 0.1 eV, has peaks of 3.7 at 3.5 eV and 1.7 at 4.6 eV.", "Sunlight (AM1.5G) offers 2.3 mA/cm² above the band gap of 2.93 eV, of which a film 500 nm thick on a mirror, with no reflection at its front, absorbs 1.8. With only the radiative loss of a perfect absorber with that gap, a film's efficiency would be 4.3%. That is as uncertain as the absorption near the edge.", "The shift exceeds the gap that it corrects, so the strength of the absorption near the edge is uncertain. r²SCAN misplaces the f levels of Yb, so the transitions from or to them are unreliable.", "Spin–orbit coupling, which is left out, narrows the least direct gap by 0.61 eV, and may move the onsets by as much. The Abbe number would be lower, with the edge so near to blue light. A solar cell's efficiency could be far from this one."]}, "run_times": {"this_property": ["HSE06 single point with band energies (14 atoms, 90 k-points, bands at 7 k-points): 3.5 min on 16 vCPUs (Intel Xeon).", "r²SCAN single point with independent-particle optics (14 atoms, 189 k-points, 102 bands, k·p interpolation between the k-points): 92 s on 4 vCPUs (Intel Xeon).", "r²SCAN single point with independent-particle optics (14 atoms, 189 k-points, 1 k-point for the optics, 28 empty bands): 33 s on 4 vCPUs (AMD EPYC).", "Together these used 64 vCPU-minutes."]}}